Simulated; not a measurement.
{"step": "CH3NCH* → CH3N* + CH*", "face": "NbSi₂(10-12)", "about": "Part of a network of reactions for the thermal atomic layer deposition of NbSi2 on itself. The slab was cut from the crystal at rev-vdW-DF2's lattice (a = 4.810, c = 6.607 Å), and is 7.6 Å thick, with its lowest 52% of atoms held and Si outermost. In rev-vdW-DF2 it had the lowest surface energy, by only 1 to 3%, of 24 endings of 6 low-index faces that aren't polar, each in its smallest cell, at chemical potentials midway between those of the film's equilibria with its two neighbouring solids. In rev-vdW-DF2's tests of this slab with Cl, CO and an adatom, a finer k-mesh than the energies' moved an energy of adsorption by up to 0.006 eV (0.5%), a wider cell (where the site was the same) by 0.01 eV (1.0%), and more held layers by 0.03 eV (2.5%), where the percentages are of those energies' mean size.", "method": "Plane-wave PAW DFT in our DFT code. rev-vdW-DF2 made the structures and vibrations, from starts that learned potentials proposed, and r²SCAN+rVV10, optB88-vdW and RPBE are single points on those structures. optB88-vdW is close kin to rev-vdW-DF2, so their agreement shows little, and RPBE has no dispersion, so it binds large fragments too weakly. A star marks what is adsorbed. Each fragment is alone in its cell on a clean face, where a film that grows is crowded and rough. Energies are electronic, with no zero-point energy unless they say so. The slab is Nb27Si60, with its lowest 45 atoms held, in a cell of 1.53 nm² by 22.5 Å, with a dipole correction. Its k-mesh is 2×2 shifted for structures and 3×3 shifted for energies, which are extrapolated from a Gaussian smearing of 0.2 eV. Each energy had a search for lower electronic states. rev-vdW-DF2's also tested for a magnet, and the other methods have spin only where it found one. Wavenumbers are with the slab held still, so by the reduced mass the stretch of a bond to one of its atoms is too low, by up to about half where that atom is much the lighter. Reactants and products are each at their lowest found, and apart, from runs that aren't among those timed here. Atoms count as bonded within 1.22 times the sum of their covalent radii plus 0.1 Å, and hollows of different stacking aren't told apart.", "search": "The learned potential PET-MAD began 18 scans and 40 guesses with the bonds half made, and refined the lowest, which it also tried at 24 other places. Another learned potential climbed from 32 copies of the lowest tops. DFT tried 2 of the lowest paths, and a lower one may exist. Moves between sites and conformers are taken to be faster than the step. One calculator jumped between all these structures, which is the likely cause of any warning on its trajectory's energy.", "known_errors": ["Against 15 barriers of small molecules on Ru, Rh, Ir and NiAl, derived from measurements (three are those of functionals that match molecular beams, one of them RPBE), the mean absolute error was 0.41 eV (46% of the mean size) in rev-vdW-DF2, 0.50 (55%) in r²SCAN+rVV10, 0.35 (39%) in optB88-vdW and 0.16 (18%) in RPBE. On average rev-vdW-DF2 put the 7 from the gas 0.56 eV (77%) too low, the 5 splittings on the surface 0.29 eV (31%) too low and the 3 recombinations 0.28 eV (22%) too high. In rev-vdW-DF2, 29 differences between them of over 0.2 eV (0.87 on average) were 58% off, and 86% had the right sign. So rev-vdW-DF2 missed our pass mark (0.2 eV and 25%, with differences under 50% off and 85% right in sign). RPBE met it. Trends between faces are barely tested. No measured case had a halogen, a precursor or a large ligand, or was on Mo or a silicide.", "A random 162 steps were searched again on PET-MAD alone, about three times as hard and from another seed. In rev-vdW-DF2 its top was over 0.1 eV lower (about 14% of a typical barrier) in 24, and that much higher in 11. Only 10 of the lower ones were converged saddles that lead to the products, and those were at most 0.5 eV lower.", "As a test of the program alone, VASP made r²SCAN+rVV10 single points on the same structures for 1099 steps of smaller fragments without spin. Its barriers differed from our DFT code's by a mean 0.004 eV (0.6% of their mean size), and by at most 0.03."], "outcome": "The top is a saddle that was converged on DFT's forces, with a negative curvature along its mode. DFT relaxations from its two sides gave the structures before and after it. Those could stop at 0.05 eV/Å, so either may be a shelf and no true minimum.", "top_above_the_reactants_eV": {"rev-vdW-DF2": 0.65, "r²SCAN+rVV10": 0.68, "optB88-vdW": 0.6, "RPBE": 0.73, "range": "0.13 eV, 20% of their mean size (0.08 eV without RPBE)"}, "reaction_energy_eV": {"rev-vdW-DF2": -1.03, "r²SCAN+rVV10": -1.2, "optB88-vdW": -1.1, "RPBE": -0.94, "range": "0.26 eV, 24% of their mean size (0.17 eV without RPBE)", "signs": "agree"}, "rates": {"about": "By transition-state theory, at kT/h over the highest in free energy of the top and the two sides, with no tunnelling, diffusion or count of equivalent paths. Where two fragments meet, a constant is per site, and is to be multiplied by both coverages. The adsorbate's atoms vibrate harmonically on a rigid slab, with imaginary modes and those under 50 cm⁻¹ raised to that, which understates the entropy of what is loosely bound.", "°C": [200, 300, 400], "forward": {"rev-vdW-DF2_zero_point_change_to_the_top_eV": -0.09, "rev-vdW-DF2_prefactor_over_the_top_at_300_°C_per_s": "1.2e+13", "log10_rate_constant_per_s": {"rev-vdW-DF2": [7.0, 8.2, 8.9], "r²SCAN+rVV10": [6.8, 7.9, 8.8], "optB88-vdW": [7.6, 8.6, 9.3], "RPBE": [6.2, 7.5, 8.4], "range": [1.4, 1.1, 0.9], "range_without_RPBE": [0.8, 0.7, 0.5]}}, "backward": {"rev-vdW-DF2_zero_point_change_to_the_top_eV": -0.03, "rev-vdW-DF2_prefactor_over_the_top_at_300_°C_per_s": "1.0e+13", "log10_rate_constant_per_s": {"rev-vdW-DF2": [-4.6, -1.5, 0.7], "r²SCAN+rVV10": [-6.6, -3.2, -0.7], "optB88-vdW": [-4.8, -1.7, 0.6], "RPBE": [-4.4, -1.3, 0.8], "range": [2.2, 1.9, 1.5], "range_without_RPBE": [2.0, 1.7, 1.4]}}}, "in_rev-vdW-DF2": {"apart": {"CH3NCH*": "C to 1 Nb and 1 Si; N to 1 Nb and 1 Si", "CH3N*": "N to 1 Nb and 2 Si", "CH*": "C to 1 Nb and 2 Si"}, "along_the_path": {"before": {"eV_against_the_top_on_the_structures_mesh": -0.66, "parting_C1–N3_Å": 1.49, "bonded": "C to 1 Nb and 1 Si; N to 1 Nb and 1 Si"}, "top": {"eV_against_the_top_on_the_structures_mesh": 0.0, "parting_C1–N3_Å": 2.11, "bonded": "C to 1 Nb and 1 Si; N to 1 Nb and 1 Si"}, "after": {"eV_against_the_top_on_the_structures_mesh": -1.37, "parting_C1–N3_Å": 3.42, "bonded": "C to 1 Nb and 2 Si; N to 1 Nb and 1 Si"}}, "at_the_top": {"bonds_to_the_slab_Å": {"C1–Si(s)": [1.87], "C1–Nb(s)": [2.2], "N3–Si(s)": [1.77], "N3–Nb(s)": [2.21]}, "own_bonds_Å": {"C1–H2": 1.1, "N3–C4": 1.46, "C4–H5": 1.1, "C4–H6": 1.1, "C4–H7": 1.1}, "bader_charge_e": -2.04, "bader_charges_e": {"C1": -1.05, "H2": 0.06, "N3": -1.42, "C4": 0.33, "H5": 0.02, "H6": 0.01, "H7": 0.01}, "work_function_eV": {"clean": 4.98, "with_it": 4.66}, "d_band_centre_of_the_bonded_atoms_when_clean_eV": 0.6, "largest_move_of_a_slab_atom_Å": 0.46, "wavenumbers_cm-1": "456i 142 160 205 263 353 468 490 610 750 907 1043 1091 1104 1384 1428 1432 2895 2959 2964 3039", "structure_Å": "C1 0.00 0.00 0.24; H2 -0.19 -0.05 1.32; N3 1.96 -0.71 0.55; C4 2.02 -1.01 1.98; H5 2.99 -1.43 2.26; H6 1.84 -0.11 2.58; H7 1.25 -1.76 2.22; Nb(s) -0.81 -1.03 -1.53; Si(s) 0.18 1.64 -0.63; Nb(s) 2.16 -2.18 -1.09; Si(s) 3.01 0.38 -0.37"}}, "run_times": ["a search for a fragment's poses with the learned potential PET-MAD (94 atoms): 495 s on 16 vCPUs (AMD EPYC).", "a search for a step's saddles with the learned potential PET-MAD (94 atoms): 671 s on 16 vCPUs (AMD EPYC).", "rev-vdW-DF2 search for a saddle and its ends in our DFT code, with the learned potential PET-MAD choosing the steps (94 atoms): 550 s on 16 vCPUs (AMD EPYC).", "rev-vdW-DF2 relaxation of a slab in our DFT code (87 atoms): 33 s on 16 vCPUs (AMD EPYC).", "rev-vdW-DF2 single point on a slab in our DFT code, with a search for lower electronic states, 3 runs (87 to 94 atoms): 16 to 340 s each on 16 vCPUs (AMD EPYC, Intel Xeon).", "r²SCAN+rVV10 single point on a slab in our DFT code, with a search for lower electronic states, 2 runs (87 to 94 atoms): 126 to 213 s each on 16 vCPUs (AMD EPYC, Intel Xeon).", "optB88-vdW single point on a slab in our DFT code, with a search for lower electronic states, 2 runs (87 to 94 atoms): 36 to 54 s each on 16 vCPUs (AMD EPYC).", "RPBE single point on a slab in our DFT code, with a search for lower electronic states, 2 runs (87 to 94 atoms): 31 to 71 s each on 16 vCPUs (AMD EPYC, Intel Xeon).", "searches for saddles and their ends with a learned potential, and not DFT (94 atoms): 6 s on one shared H100.", "rev-vdW-DF2 force constants of an adsorbate by finite differences in our DFT code, 2 runs (94 atoms): 514 to 1,040 s each on 16 vCPUs (Intel Xeon)."]}